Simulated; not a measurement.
{"formula": "LaRhGeSi2", "space_group": "I4mm", "property": "band gap", "method": {"name": "HSE06, without phonons or spin–orbit coupling", "program": "dft", "known_error": "In our tests HSE06 closed several narrow gaps, of up to 0.3 eV, and an optical one of 0.75 eV. A zero can also be false where the real crystal has a lower symmetry."}, "structure": {"cell": {"a": 4.312, "c": 10.027}, "sites": [["La", "2a", 0, 0, 0], ["Rh", "2a", 0, 0, 0.3371], ["Ge", "2a", 0, 0, 0.5838], ["Si", "4b", 0, 0.5, 0.2384]], "relaxed_in": "r²SCAN", "starting_structure": "a calculated one from the Open Quantum Materials Database"}, "values": {"band_gap_eV": 0.0}, "ground_state": {"method": "r²SCAN", "program": "dft", "energy_above_hull_meV_per_atom": 0, "band_gap_eV": 0.0, "magnetic_order": "none"}, "run_times": {"this_property": ["HSE06 single point with band energies (5 atoms, 147 k-points, bands at 6 k-points): 20 s on 16 vCPUs (AMD EPYC)."]}}